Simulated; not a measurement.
{"formula": "C15H18Cl2O3", "space_group": "P-1", "property": "band gap", "method": {"name": "HSE06, without phonons or spin–orbit coupling, but for the values that name the coupling", "program": "dft", "known_error": "In our tests on crystals of molecules or rare-gas atoms, HSE06's gap was 2 to 4.6 eV narrower than our G₀W₀'s and 3.8 narrower than one measured band gap, though 0.3 above one edge of absorption."}, "notes": ["HSE06's band edges were sought on its k-mesh, at points where the ground state's bands lie at or near their edges, and where its own levels pointed to a narrower gap. So a place that symmetry doesn't fix is usually taken from those bands, and is only rough.", "Coordinates of k are in the reciprocal axes of the conventional cell."], "structure": {"cell": {"a": 7.178, "b": 8.347, "c": 12.498, "alpha": 74.62, "beta": 87.25, "gamma": 86.22}, "sites": [["C", "2i", -0.0063, 0.1712, 0.2195], ["C", "2i", 0.0415, 0.7232, 0.9875], ["C", "2i", 0.0498, 0.5764, 0.3486], ["C", "2i", 0.0842, 0.1976, 0.5686], ["C", "2i", 0.0905, 0.2388, 0.1073], ["C", "2i", 0.1046, 0.2983, 0.6399], ["C", "2i", 0.221, 0.0777, 0.5563], ["C", "2i", 0.2304, 0.1677, 0.9472], ["C", "2i", 0.2386, 0.12, 0.0733], ["C", "2i", 0.2701, 0.2781, 0.6989], ["C", "2i", 0.3067, 0.3929, 0.7705], ["C", "2i", 0.3616, 0.3045, 0.8909], ["C", "2i", 0.3822, 0.0553, 0.6168], ["C", "2i", 0.4067, 0.1562, 0.6867], ["C", "2i", 0.4603, 0.5053, 0.7121], ["H", "2i", 0.0009, 0.4509, 0.3646], ["H", "2i", 0.0423, 0.7851, 0.4783], ["H", "2i", 0.0597, 0.9504, 0.7746], ["H", "2i", 0.124, 0.7465, 0.7666], ["H", "2i", 0.1125, 0.6079, 0.2645], ["H", "2i", 0.0921, 0.1567, 0.2859], ["H", "2i", 0.1581, 0.5718, 0.4079], ["H", "2i", 0.1492, 0.3581, 0.1044], ["H", "2i", 0.1813, 0.4715, 0.7768], ["H", "2i", 0.2011, 0.0013, 0.5003], ["H", "2i", 0.2005, -0.0084, 0.1078], ["H", "2i", 0.2548, 0.0627, 0.9107], ["H", "2i", 0.3522, 0.3996, 0.9372], ["H", "2i", 0.379, 0.1292, 0.0999], ["H", "2i", 0.3731, 0.7144, 0.0696], ["H", "2i", 0.4148, 0.5668, 0.3033], ["H", "2i", 0.4666, 0.8594, 0.2669], ["H", "2i", 0.4884, 0.9602, 0.6093], ["O", "2i", 0.0368, 0.2304, 0.9248], ["O", "2i", 0.1985, 0.6587, 0.9907], ["O", "2i", 0.4563, 0.7723, 0.1044], ["Cl", "2i", 0.3906, 0.6327, 0.5796], ["Cl", "2i", 0.4677, 0.3616, 0.2078]], "relaxed_in": "r²SCAN+rVV10", "starting_structure": "a measured one from the Crystallography Open Database"}, "values": {"band_gap_eV": 5.17, "gap_type": "indirect", "valence_top_at": "zone-boundary point k = (0, 0.5, 0)", "conduction_bottom_at": "zone-boundary point k = (0.5, 0.5, 0.5)", "least_direct_gap_eV": 5.2, "least_direct_gap_at": "near k = (−0.35, 0.38, 0.12)", "band_gap_with_spin_orbit_eV": 5.17}, "ground_state": {"method": "r²SCAN+rVV10", "program": "dft", "energy_above_hull_meV_per_atom": 169, "band_gap_eV": 4.3, "magnetic_order": "none"}, "notes_on_the_results": {"notes": ["Spin–orbit coupling doesn't change the gap in r²SCAN on this structure, and so is taken not to change HSE06's.", "The remaining notes are on the crystal's structure and ground state.", "Its volume ends 8% smaller than in the measured structure from which it began. The calculation leaves out thermal and zero-point expansion."]}, "run_times": {"this_property": ["HSE06 single point with band energies (76 atoms, 8 k-points, bands at 5 k-points): 37 s on 32 vCPUs (Intel Xeon).", "r²SCAN single point, 2 runs (76 atoms): 10 s (18 k-points) and 20 s (64 k-points) on 16 vCPUs (AMD EPYC).", "r²SCAN single point with band energies, 3 runs (76 atoms, 18 k-points): from 11 s (bands at 15 k-points) to 49 s (bands at 59 k-points) on 16 vCPUs, summing to 90 s.", "r²SCAN+SOC single point with band energies (76 atoms, 18 k-points, with a search for the band edges over many further k-points): 30 s on 16 vCPUs (AMD EPYC).", "Together these used 60 vCPU-minutes.", "Of these, the runs added for a study of the band edges with spin–orbit coupling (methods run: r²SCAN, r²SCAN+SOC) used 40 vCPU-minutes.", "A calculation may also rest on runs that weren't added for it."]}}